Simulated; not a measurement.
{"formula": "Pd6Zn2Si", "space_group": "P-62m", "property": "Bader charges", "method": {"name": "r²SCAN, with Bader's analysis of the density", "program": "our DFT code", "known_error": "In our tests on over 100 crystals, our DFT code's and VASP's mean charges of an element differed by 0.01 e in the median, and by about 0.3 e at most, in perchlorates, where our DFT code's match a calculation with all the electrons."}, "notes": ["Sites are numbered by element in the order of the structure's list, and are given only where an element's atoms differ by 0.05 e or more.", "A Bader charge is not an oxidation state: in a salt it's usually smaller, and in an alloy it also counts how the atoms share the space.", "Our own script averages the atoms' charges, and gives any maximum of the density on a bond between two like atoms of a non-metal or metalloid to those atoms.", "Electrons between the atoms, as in an electride, count as an atom's unless the density has a maximum there."], "values": {"mean_charges_e": {"Pd": -0.35, "Zn": 0.47, "Si": 1.14}, "charges_of_unlike_sites_e": {"Pd1": -0.43, "Pd2": -0.26}, "mean_basin_volumes_Å3": {"Pd": 16.2, "Zn": 11.4, "Si": 8.9}}, "structure": {"cell": {"a": 7.084, "c": 2.96}, "sites": [["Pd", "3f", 0.2638, 0, 0], ["Pd", "3g", 0.6123, 0, 0.5], ["Zn", "2c", "1/3", "2/3", 0], ["Si", "1b", 0, 0, 0.5]], "relaxed_in": "r²SCAN", "starting_structure": "a calculated one from the Alexandria database"}, "ground_state": {"method": "r²SCAN", "program": "our DFT code", "energy_above_hull_meV_per_atom": 41, "magnetic_order": "none"}, "run_times": {"this_property": ["Our DFT code, r²SCAN single point with Bader charges (9 atoms, 833 k-points): 27 s on 4 vCPUs (AMD EPYC)."]}}